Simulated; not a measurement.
{"formula": "Cs2TlScBr6", "space_group": "R-3", "property": "spin–orbit splittings at the band edges", "method": {"name": "r²SCAN with spin–orbit coupling", "program": "dft", "known_error": "In our tests on 11 semiconductors with no atom heavier than tellurium, r²SCAN's split-off energies were typically 5% under the measured ones (in Carrier and Wei, arXiv:cond-mat/0403409), while its gaps are usually too narrow, and its spin splittings have had only one test against measurement (Sakano et al., arXiv:1205.3005)."}, "notes": ["The bands, and so the gap, were made self-consistent with spin–orbit coupling, with no atom moved.", "The crystal has an inversion, which with time reversal keeps every level twofold, so no band's spins are split.", "Coordinates of k are in the reciprocal axes of the conventional cell.", "The remaining notes are on the crystal's structure and ground state.", "The gap of a halide in r²SCAN+rVV10 is typically 25 to 35% too narrow, by our tests.", "With spin–orbit coupling a gap in r²SCAN+rVV10 is usually too narrow, so it needn't be nearer the real one than the gap without."], "values": {"r²SCAN_gap_without_the_coupling_eV": 3.25, "r²SCAN_gap_with_the_coupling_eV": 3.15, "valence_top_at": "zone-boundary point k = (0.5, 0, 0.5)", "conduction_bottom_at": "zone-boundary point k = (0, 0, 1.5)", "valence_spin_splitting_meV": 0, "valence_spin_splitting_coefficient_α_eV_Å": 0, "conduction_spin_splitting_meV": 0, "conduction_spin_splitting_coefficient_α_eV_Å": 0}, "structure": {"cell": {"a": 8.298, "c": 18.713}, "sites": [["Cs", "6c", 0, 0, 0.2479], ["Tl", "3a", 0, 0, 0], ["Sc", "3b", 0, 0, 0.5], ["Br", "18f", 0.04, 0.4585, 0.2476]], "relaxed_in": "r²SCAN+rVV10", "starting_structure": "a calculated one from the Open Quantum Materials Database"}, "ground_state": {"method": "r²SCAN+rVV10", "program": "dft", "energy_above_hull_meV_per_atom": 25, "magnetic_order": "none"}, "notes_on_the_results": {"notes": ["Without the coupling, the conduction edge at the zone-boundary point k = (0, 0, 1.5) has three levels within 148 meV. With it, the second pair of levels there lies 176 meV higher than the first, and the third 215 meV higher. The closest fit to one threefold level has a split-off energy of 128 meV. That doesn't count as a value, since without the coupling another level lies 728 meV higher, and the coupling here may be strong enough to mingle the two.", "Without the coupling, the valence edge isn't a threefold level that lies clear of the other bands, so it gets no split-off energy."]}, "run_times": {"this_property": ["r²SCAN single point, 2 runs (10 atoms): 8 s (3×3×3 k-mesh) and 21 s (5×5×5 k-mesh) on 4 vCPUs (Intel Xeon).", "r²SCAN single point with band energies, 2 runs (10 atoms, 3×3×3 k-mesh): 14 s (bands at 27 k-points) and 17 s (bands at 48 k-points) on 4 vCPUs (Intel Xeon).", "r²SCAN+SOC single point with band energies (10 atoms, 3×3×3 k-mesh, with a search for the band edges over many further k-points): 6 s on 16 vCPUs (Intel Xeon).", "Together these used 5.6 vCPU-minutes."]}}